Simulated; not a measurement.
{"formula": "Mg3Ta6O11", "space_group": "P-3m1", "property": "surface energy and band edges", "of": {"face": "(1 0 -1 0)", "termination": "half a plane of O, with MgO at 0.87 Å beneath it as cut"}, "method": {"name": "r²SCAN on a slab, with HSE06 for the band edges that are marked so", "program": "dft", "known_error": "In our tests on ten faces, ionisation energies were on average 0.4 eV off in HSE06 and 0.8 in r²SCAN, and up to 1.1 and 1.7 too low (MgO), and seven faces' affinities 0.3 and 0.4 eV off on average, and up to 0.9 and 1.2; the surface energy is untested."}, "notes": ["Those differ slightly, which adds to the error of any difference between the runs, and can by itself fail a check.", "The cut leaves half of one plane on each side, and a face that ends in a whole plane can have very different values.", "The cut breaks 13.3 Ta–O (2.14 to 2.22 Å) and 4.4 Mg–O (1.99 Å) bonds per nm², for the two new faces together.", "The slab is bare and stoichiometric. A learned potential (PET-OMat) chose its cut and starting positions, from which r²SCAN relaxed it, with its middle held. A reconstruction may have been missed.", "The remaining notes are on the crystal's structure and ground state.", "With spin–orbit coupling a gap in r²SCAN is usually too narrow, so it needn't be nearer the real one than the gap without."], "caution": "Some of these results are doubtful; see the notes after them.", "values": {"surface_energy_J_per_m2": 1.77, "ionisation_energy_eV": 3.89, "electron_affinity_eV": 3.22, "ionisation_energy_hse06_eV": 4.17, "electron_affinity_hse06_eV": 2.82, "gap_at_face_eV": 0.67, "tensile_surface_stress_averaged_over_directions_N_per_m": -0.7, "outer_atoms_move_out_from_slab_middle_A": {"O": -0.1}}, "structure": {"cell": {"a": 6.043, "c": 7.466}, "sites": [["Mg", "1a", 0, 0, 0], ["Mg", "2d", "1/3", "2/3", 0.0744], ["Ta", "6i", 0.1532, 0.8468, 0.6519], ["O", "2d", "1/3", "2/3", 0.8091], ["O", "3f", 0.5, 0, 0.5], ["O", "6i", 0.1563, 0.8437, 0.1725]], "relaxed_in": "r²SCAN", "starting_structure": "a guess, made by putting other elements into another crystal's structure, and relaxing or resizing it with learned potentials", "slab": {"atoms": 60, "thickness_A": 15.7, "surface_cell": {"a": 6.04, "b": 7.47, "gamma": 90.0}}}, "ground_state": {"method": "r²SCAN", "program": "dft", "energy_above_hull_meV_per_atom": 6, "magnetic_order": "none"}, "notes_on_the_results": {"notes": ["The values leave out spin–orbit coupling, which takes the crystal's gap from 0.67 to 0.51 eV, and can move both band edges.", "Another cut of this face, which the learned potential puts about as low or lower, wasn't calculated to the end or failed a check.", "The remaining notes are on the crystal's structure and ground state.", "At its size, the gap in r²SCAN is typically 20 to 40% too narrow, by our tests, and can be under half the real one."]}, "run_times": {"this_property": ["The learned potential PET-OMat, first guess at the structure, which DFT may not use (20 atoms): 11 s on 4 vCPUs (AMD EPYC).", "The learned potential PET-OMat, screening and relaxations of candidate slabs, 3 runs (at most 128 atoms): from 2.1 min (1 face) to 11 min (13 faces) on 16 vCPUs (AMD EPYC), summing to 16 min.", "r²SCAN single point, 24 runs: from 15 s (20 atoms, 9×9×9 k-mesh) to 24 min (200 atoms, 30 k-points, cell with vacuum) on 16 vCPUs (AMD EPYC), summing to 1.7 h.", "r²SCAN single point, 5 runs: from 18 s (20 atoms, 5×5×5 k-mesh) to 75 s (40 atoms, 9 k-points, cell with vacuum) on 4 vCPUs (AMD EPYC), summing to 3.8 min.", "r²SCAN relaxation in a fixed cell, 11 runs (cell with vacuum): from 25 s (40 atoms, 16 k-points, 6 steps) to 23 min (200 atoms, 12 k-points, 8 steps) on 16 vCPUs (AMD EPYC), summing to 51 min.", "HSE06 single point with band energies (20 atoms, 100 k-points, bands at 2 k-points): 60 s on 16 vCPUs (AMD EPYC).", "r²SCAN single point with band energies (20 atoms, 100 k-points, bands at 1 k-point): 15 s on 4 vCPUs (AMD EPYC).", "r²SCAN single point with band energies (60 atoms, 20 k-points, bands at 16 k-points, cell with vacuum): 73 s on 16 vCPUs (AMD EPYC).", "HSE06 single point, 3 runs (cell with vacuum): from 6.7 min (40 atoms, 16 k-points) to 7.0 h (60 atoms, 16 k-points) on 16 vCPUs (AMD EPYC), summing to 7.3 h.", "HSE06 single point, 2 runs (cell with vacuum): 67 min (80 atoms, 8 k-points) and 2.8 h (120 atoms, 6 k-points) on 32 vCPUs.", "r²SCAN relaxation in a fixed cell, 3 runs (cell with vacuum): from 9.8 min (60 atoms, 36 k-points, 5 steps) to 49 min (100 atoms, 36 k-points, 7 steps) on 16 vCPUs (AMD EPYC), summing to 73 min.", "r²SCAN single point, 3 runs (cell with vacuum): from 70 s (60 atoms, 16 k-points) to 18 min (100 atoms, 81 k-points) on 16 vCPUs (AMD EPYC), summing to 24 min.", "Together these used 313 vCPU-hours.", "These runs were for 6 cuts of its faces together."]}}